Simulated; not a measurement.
{"formula": "YRhGe", "space_group": "P-62m", "property": "Bader charges", "method": {"name": "r²SCAN, with Bader's analysis of the density", "program": "our DFT code", "known_error": "In our tests on over 100 crystals, our DFT code's and VASP's mean charges of an element differed by 0.01 e in the median, and by about 0.3 e at most, in perchlorates, where our DFT code's match a calculation with all the electrons."}, "notes": ["Sites are numbered by element in the order of the structure's list, and are given only where an element's atoms differ by 0.05 e or more.", "A Bader charge is not an oxidation state: in a salt it's usually smaller, and in an alloy it also counts how the atoms share the space.", "Our own script averages the atoms' charges, and gives any maximum of the density on a bond between two like atoms of a non-metal or metalloid to those atoms.", "Electrons between the atoms, as in an electride, count as an atom's unless the density has a maximum there."], "caution": "The crystal's structure or ground state is in some doubt; see the notes after the results.", "values": {"mean_charges_e": {"Y": 1.69, "Rh": -0.82, "Ge": -0.86}, "charges_of_unlike_sites_e": {"Ge1": -0.17, "Ge2": -1.21}, "mean_basin_volumes_Å3": {"Y": 14.5, "Rh": 20.8, "Ge": 20.2}}, "structure": {"cell": {"a": 6.939, "c": 3.995}, "sites": [["Y", "3f", 0.4166, 0, 0], ["Rh", "3g", 0.7647, 0, 0.5], ["Ge", "1a", 0, 0, 0], ["Ge", "2d", "1/3", "2/3", 0.5]], "relaxed_in": "r²SCAN", "starting_structure": "a calculated one from the Open Quantum Materials Database"}, "ground_state": {"method": "r²SCAN", "program": "our DFT code", "energy_above_hull_meV_per_atom": 30, "magnetic_order": "none"}, "notes_on_the_results": {"notes": ["The remaining notes are on the crystal's structure and ground state.", "The crystal lies 30 meV per atom above another structure of this formula, one from the Materials Project in space group Pnma."]}, "run_times": {"this_property": ["Our DFT code, r²SCAN single point with Bader charges (9 atoms, 637 k-points): 46 s on 4 vCPUs (Intel Xeon)."]}}